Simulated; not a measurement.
{"formula": "La3Cu2Si3", "space_group": "Cmcm", "property": "Bader charges", "method": {"name": "r²SCAN, with Bader's analysis of the density", "program": "our DFT code", "known_error": "In our tests on over 100 crystals, our DFT code's and VASP's mean charges of an element differed by 0.01 e in the median, and by about 0.3 e at most, in perchlorates, where our DFT code's match a calculation with all the electrons."}, "notes": ["Sites are numbered by element in the order of the structure's list, and are given only where an element's atoms differ by 0.05 e or more.", "A Bader charge is not an oxidation state: in a salt it's usually smaller, and in an alloy it also counts how the atoms share the space.", "Our own script averages the atoms' charges, and gives any maximum of the density on a bond between two like atoms of a non-metal or metalloid to those atoms.", "Electrons between the atoms, as in an electride, count as an atom's unless the density has a maximum there."], "structure": {"cell": {"a": 4.22, "b": 11.069, "c": 15.458}, "sites": [["La", "4c", 0, 0.0613, 0.25], ["La", "8f", 0, 0.3534, 0.0952], ["Cu", "8f", 0, 0.3581, 0.6156], ["Si", "4c", 0, 0.7719, 0.25], ["Si", "8f", 0, 0.0766, 0.0539]], "relaxed_in": "r²SCAN", "starting_structure": "a calculated one from the Alexandria database"}, "values": {"mean_charges_e": {"La": 1.43, "Cu": -0.55, "Si": -1.06}, "charges_of_unlike_sites_e": {"La1": 1.35, "La2": 1.47, "Si1": -1.36, "Si2": -0.91}, "mean_basin_volumes_Å3": {"La": 23.4, "Cu": 17.9, "Si": 24.9}}, "ground_state": {"method": "r²SCAN", "program": "our DFT code", "energy_above_hull_meV_per_atom": 47, "magnetic_order": "none"}, "run_times": {"this_property": ["Our DFT code, r²SCAN single point with Bader charges (16 atoms, 288 k-points): 12 s on 16 vCPUs (AMD EPYC)."]}}